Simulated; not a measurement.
{"formula": "CaLa3Al2", "space_group": "Pmc2_1", "property": "electric field gradients and quadrupole couplings", "method": {"name": "r²SCAN", "program": "dft", "known_error": "In our tests on 74 crystals, none a known magnet or with a U, 83 quadrupole couplings lay typically 10% from the measured ones, but small ones can be far off, and in four salts with nearly degenerate d orbitals Fe's Mössbauer splittings were mostly 1.6 to 3 times too large."}, "notes": ["The gradients are for atoms at rest. Vzz is the tensor's principal value of largest size. A coupling is the size of eQVzz/h, for the isotope's tabulated quadrupole moment Q (Stone, IAEA, INDC(NDS)-0833, 2021). A site's number counts its element's sites in the structure's order.", "The gradients are those of the magnetic state, whose order, uneven filling of the orbitals or slight distortion can give a site a gradient or an asymmetry that the structure's symmetry forbids. Where it makes a site's atoms differ, the largest is given. An NQR line leaves out the hyperfine field of that order, which would split it."], "caution": "Some of these results are doubtful; see the notes after them.", "values": {"sites": {"Ca": {"Vzz_1e21_V_per_m2": 0.53, "asymmetry": 0.15, "isotope": "43Ca", "quadrupole_coupling_size_MHz": 0.52, "highest_NQR_line_MHz": 0.111}, "La1": {"Vzz_1e21_V_per_m2": 7.68, "asymmetry": 0.92, "isotope": "139La", "quadrupole_coupling_size_MHz": 38.2, "highest_NQR_line_MHz": 7.45}, "La2": {"Vzz_1e21_V_per_m2": -6.27, "asymmetry": 0.54, "isotope": "139La", "quadrupole_coupling_size_MHz": 31.2, "highest_NQR_line_MHz": 6.49}, "La3": {"Vzz_1e21_V_per_m2": 7.73, "asymmetry": 0.33, "isotope": "139La", "quadrupole_coupling_size_MHz": 38.5, "highest_NQR_line_MHz": 8.16}, "Al1": {"Vzz_1e21_V_per_m2": -0.51, "asymmetry": 0.81, "Vzz_axis": "along a", "isotope": "27Al", "quadrupole_coupling_size_MHz": 1.8, "highest_NQR_line_MHz": 0.492}, "Al2": {"Vzz_1e21_V_per_m2": 0.64, "asymmetry": 0.51, "Vzz_axis": "at 48° to its shortest bond (to La)", "isotope": "27Al", "quadrupole_coupling_size_MHz": 2.27, "highest_NQR_line_MHz": 0.651}}}, "structure": {"cell": {"a": 5.427, "b": 9.698, "c": 6.973}, "sites": [["Ca", "2a", 0, 0.026, 0], ["La", "2a", 0, 0.3294, 0.2839], ["La", "2b", 0.5, 0.1677, 0.7317], ["La", "2b", 0.5, 0.4646, 0.0153], ["Al", "2a", 0, 0.3402, 0.7743], ["Al", "2b", 0.5, 0.1569, 0.2419]], "relaxed_in": "r²SCAN", "starting_structure": "a calculated one from the Alexandria database"}, "ground_state": {"method": "r²SCAN", "program": "dft", "energy_above_hull_meV_per_atom": 30, "magnetic_order": "ferromagnetic", "kind_of_order_is_decided_in_this_method": false}, "notes_on_the_results": {"notes": ["By Löwdin's projections, Al1's p orbital along the axis of Vzz holds 0.78 electrons, and the two across it 0.81 each on average; Al2's p orbital along the axis of Vzz holds 0.79 electrons, and the two across it 0.83 each on average. These counts move charge from anions to cations, so they compare only between sites with like neighbours, and to about 0.03 electron. In our tests an imbalance of under 0.2 electron followed the gradient poorly.", "At Ca, La1, La2 and La3, a coarser mesh of k-points may change the gradient by up to a quarter, or by 0.04 × 10²¹ V/m² where it is small.", "Where the asymmetry is near 1, Vzz's sign and axis say little.", "The remaining notes are on the crystal's structure and ground state.", "The magnetic order is undecided, since the lowest states are too close to rank with confidence. DFT often gives a metal weak moments that the real one lacks, so this one's may not be real."]}, "run_times": {"this_property": ["r²SCAN single point with electric field gradients, 2 runs (12 atoms, spin-polarised): 77 s (315 k-points) and 2.5 min (504 k-points) on 16 vCPUs (AMD EPYC).", "r²SCAN single point (12 atoms, 315 k-points, spin-polarised): 1.8 min on 16 vCPUs (AMD EPYC).", "Together these used 89 vCPU-minutes."]}}